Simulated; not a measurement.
{"formula": "Y3CoZn2", "space_group": "Pnma", "property": "orbital make-up of the electronic states", "method": {"name": "r²SCAN, with Löwdin's projections of the states", "program": "our DFT code", "known_error": "In our tests on 61 crystals, our DFT code and VASP agreed within 0.05 eV on a centre and 1 point on a share nine times in ten, but another choice of orbitals often changes a share by 10 to 60% of itself, and typically moves a centre by 0.1 eV, or by 0.3 for an early metal's d and 0.7 for a metal's p."}, "notes": ["Our DFT code projects the states on free atoms' orbitals, made orthogonal by Löwdin's method, and our own script averages over energy, so counts and shares are approximate.", "A shell's centre is the mean energy of the middle 80% of its filled states, over all its element's atoms, and its marks are the means around their 10% and 90% points. Its count includes its share of the bonds, so a formally empty shell has one too.", "In our tests against measurement (in arXiv:1505.05245 and arXiv:2007.11150), r²SCAN put the d states of Zn and Cd 1.6 to 3.2 eV too high.", "Energies are from the Fermi level, and states are counted down to −12 eV, or −17 for Y 4d and Zn 3d. A shell may have gaps between its marks, so its centre is a mean and needn't be a level. Weight in a distant band can pull a mark far out, and the centre too.", "Densities of states are of both spins, and are converged to about 5%, except beside narrow peaks and in dips. Those at the Fermi level are averaged over about 0.1 eV, so beside a steep edge they take in its tail.", "The rest of the states lies in shells that aren't named, such as most elements' outer s, or in no orbital, as between the atoms. Most metals' empty p shells aren't projected on, so their neighbours' counts and shares take in part of that weight.", "The d shell of Y is wide enough to take in part of the neighbours' states, so its weight in the filled states and at the Fermi level can be too high.", "The remaining notes are on the crystal's structure and ground state.", "r²SCAN puts the magnetic metals Cr, Fe and Co too low in energy beside many of their compounds, so one that has been made can seem unstable, most of all where that element is among its competing phases.", "A non-collinear magnetic order, of which none was calculated, may be lower.", "r²SCAN can give a metal moments that are too large, or that the real one lacks, and can choose the wrong order."], "caution": "The crystal's structure or ground state is in some doubt; see the notes after the results.", "values": {"filled_shells": {"Y 4d": {"electrons_per_atom": 2.4, "centre_eV": -1.63, "lower_mark_eV": -4.3, "upper_mark_eV": -0.3}, "Co 3d": {"electrons_per_atom": 7.8, "centre_eV": -1.94, "lower_mark_eV": -3.0, "upper_mark_eV": -0.9}, "Zn 3d": {"electrons_per_atom": 9.9, "centre_eV": -7.18, "lower_mark_eV": -7.3, "upper_mark_eV": -7.1}}, "states_at_the_fermi_level_per_eV_per_atom": 0.57, "mean_states_per_eV_per_atom_in_ranges_from_the_fermi_level": {"−1.5 to 0 eV": 0.96, "−0.3 to 0 eV": 0.71, "0 to 0.3 eV": 0.61, "0 to 1.5 eV": 0.59}, "shares_at_the_fermi_level_percent": {"Y 4d": 67, "Co 3d": 8, "Zn 3d": 1, "the rest": 24}, "states_at_the_fermi_level_per_eV_per_atom_of_its_element": {"Y 4d": 0.77, "Co 3d": 0.27, "Zn 3d": 0.015}}, "structure": {"cell": {"a": 12.435, "b": 4.933, "c": 8.58}, "sites": [["Y", "4c", 0.0843, 0.25, 0.0916], ["Y", "4c", 0.2506, 0.25, 0.7514], ["Y", "4c", 0.4146, 0.25, 0.0762], ["Co", "4c", 0.1501, 0.25, 0.4147], ["Zn", "4c", 0.3433, 0.25, 0.4173], ["Zn", "4c", 0.501, 0.25, 0.7537]], "relaxed_in": "r²SCAN", "starting_structure": "a calculated one from the Alexandria database"}, "ground_state": {"method": "r²SCAN", "program": "our DFT code", "energy_above_hull_meV_per_atom": 29, "magnetic_order": "antiferromagnetic"}, "notes_on_the_results": {"notes": ["Within 1.5 eV of the Fermi level the density of states, per eV and atom and averaged over about 0.1 eV, is highest (1.36) at −1.35 eV. It stays above half of that from −1.68 to −0.12 eV, which reaches beyond those 1.5 eV. Within 1.5 eV of the Fermi level it is lowest (0.15) at +1.20 eV.", "The remaining notes are on the crystal's structure and ground state.", "The crystal's relaxation moved far from the starting structure."]}, "run_times": {"this_property": ["Our DFT code, r²SCAN single point with density of states (24 atoms, 84 k-points, 624-point k-mesh for the density of states, spin-polarised): 9.8 min on 16 vCPUs (Intel Xeon)."]}}